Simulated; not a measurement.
{"formula": "C18H11O7PRe2", "space_group": "P-1", "property": "relaxed structure and formation energy", "method": {"name": "r²SCAN+rVV10", "program": "dft", "known_error": "On molecular and organic crystals with hydrogen in our tests, none with a Hubbard U, it put 14 formation energies 0.1 eV per atom below their measured enthalpies, and made volumes 5% too small, on average. Its competing phases and elements may have used any of our builds. Put on one zero, their energies agreed within 0.13 meV per atom in nine of ten, but about one magnetic run in fifty ended in another state."}, "notes": ["The values with spin–orbit coupling rest on a further run, with no atom moved. All the others leave it out.", "The hull is built from a list of measured and predicted phases of these elements, in the same method. Most of those were relaxed by a learned potential and then loosely by DFT, which in a few left the potential's cell as it was.", "In our tests the cohesive energies of 22 transition metals missed by 0.4 eV per atom on average, and a compound carries its elements' errors in proportion.", "The formation energy leaves out zero-point energy, which matters with so much hydrogen.", "The cohesive energy is relative to free atoms, and not to free molecules.", "An organic compound can lie far above the hull and still keep, since its bonds change only over high barriers.", "The groups are judged by their atoms' distances, and leave out bonds to metals.", "A label such as Re1 counts that element's sites, in the structure's order.", "Our list of phases has no other structure of this formula, so none was compared.", "In a crystal of molecules, the gap in r²SCAN+rVV10 was typically 35 to 45% narrower than by G₀W₀ in our tests."], "values": {"formation_energy_eV_per_atom": -0.301, "energy_above_hull_meV_per_atom": 308, "cohesive_energy_eV_per_atom": 5.53, "band_gap_eV": 2.71, "gap_is_direct": true, "least_direct_gap_eV": 2.71, "density_g_per_cm3": 2.59, "volume_Å3_per_atom": 12.2, "magnetic_order": "none", "formation_energy_with_spin_orbit_eV_per_atom": -0.296, "band_gap_with_spin_orbit_eV": 2.7, "least_direct_gap_with_spin_orbit_eV": 2.7, "covalent_groups_of_non_metals_per_formula_unit": {"C11H11P": 1, "CO": 7}, "dimensions_of_bonding": 0, "is_polar": false, "nearest_neighbours_Å": {"H–C": 1.08, "C–O": 1.15, "C–C": 1.39, "C–P": 1.79, "Re–C": 1.91}, "neighbours": {"Re1": "7 C (3 at 1.92 to 1.93 and 4 at 2.29 to 2.35 Å), 1 P at 2.77 Å and 1 Re at 3.08 Å", "Re2": "4 C at 1.91 to 1.99 Å, 1 P at 2.41 Å and 1 Re at 3.08 Å [distorted ReC₄P square pyramid]", "H1, H2, H3, H4, H5, H6, H7, H8, H9, H10 and H11": "1 C at 1.08 to 1.09 Å", "C1, C2, C4, C6, C8, C12 and C18": "1 O at 1.15 to 1.16 Å and 1 Re at 1.91 to 1.99 Å (O–C–Re 177 to 179°)", "C3 and C17": "1 H at 1.08 Å, 1 C at 1.41 Å, 1 P at 1.79 to 1.80 Å (C–C–P 112 to 114°) and 1 Re at 2.31 to 2.35 Å", "C5": "1 H at 1.08 Å, 2 C at 1.41 and 1.45 Å (C–C–C 113°) and 1 Re at 2.29 Å", "C7": "3 C (1 at 1.41, 1 at 1.45 and 1 at 1.50 Å) and 1 Re at 2.32 Å", "C9": "2 C at 1.39 and 1.40 Å (120° apart) and 1 P at 1.82 Å", "C10, C11, C13, C15 and C16": "1 H at 1.08 to 1.09 Å and 2 C at 1.39 to 1.40 Å (C–C–C 120°)", "C14": "3 H at 1.09 Å and 1 C at 1.50 Å", "P": "3 C (1 at 1.79, 1 at 1.80 and 1 at 1.82 Å) and 2 Re at 2.41 and 2.77 Å", "O1, O2, O3, O4, O5, O6 and O7": "1 C at 1.15 to 1.16 Å"}, "shortest_distances_of_other_pairs_Å": {"Re–O": 3.06}, "lowest_mixture_of_other_formulas": [{"formula": "C", "share_of_atoms": 0.423}, {"formula": "(H3PO4)2·H2O", "space_group": "P2_1/c", "share_of_atoms": 0.244, "formation_energy_eV_per_atom": -1.559, "structure_is_from": "the Materials Project"}, {"formula": "H2O", "space_group": "R-3", "share_of_atoms": 0.192, "formation_energy_eV_per_atom": -1.067, "structure_is_from": "the Materials Project"}, {"formula": "Re2C", "space_group": "P6_3/mmc", "share_of_atoms": 0.077, "formation_energy_eV_per_atom": -0.104, "structure_is_from": "the Materials Project"}, {"formula": "CH4", "space_group": "I-43m", "share_of_atoms": 0.064, "formation_energy_eV_per_atom": -0.258, "structure_is_from": "the Materials Project"}], "energy_above_that_mixture_meV_per_atom": 308}, "structure": {"cell": {"a": 9.365, "b": 9.905, "c": 11.211, "alpha": 103.48, "beta": 92.93, "gamma": 108.27}, "sites": [["Re", "2i", 0.1718, 0.2916, 0.35], ["Re", "2i", 0.2519, 0.469, 0.156], ["H", "2i", 0.0183, 0.9143, 0.8859], ["H", "2i", 0.0386, 0.9634, 0.2852], ["H", "2i", 0.2574, 0.0027, 0.4605], ["H", "2i", 0.291, 0.2728, 0.8746], ["H", "2i", 0.318, 0.9399, 0.0528], ["H", "2i", 0.3094, 0.1153, 0.6741], ["H", "2i", 0.3329, 0.7815, 0.8522], ["H", "2i", 0.3272, 0.8672, 0.662], ["H", "2i", 0.3991, 0.9776, 0.3689], ["H", "2i", 0.432, 0.1499, 0.476], ["H", "2i", 0.4822, 0.2814, 0.291], ["C", "2i", 0.0046, 0.365, 0.3446], ["C", "2i", 0.0443, 0.3725, 0.065], ["C", "2i", 0.094, 0.1135, 0.1629], ["C", "2i", 0.1139, 0.2277, 0.4945], ["C", "2i", 0.1233, 0.0474, 0.2559], ["C", "2i", 0.1994, 0.6382, 0.2417], ["C", "2i", 0.2802, 0.1074, 0.3119], ["C", "2i", 0.3, 0.4788, 0.4536], ["C", "2i", 0.304, 0.117, 0.9765], ["C", "2i", 0.3022, 0.1659, 0.8697], ["C", "2i", 0.3169, 0.9788, 0.9701], ["C", "2i", 0.3234, 0.5428, 0.0197], ["C", "2i", 0.3122, 0.0768, 0.7567], ["C", "2i", 0.3456, 0.0572, 0.4111], ["C", "2i", 0.3258, 0.8896, 0.857], ["C", "2i", 0.3228, 0.9384, 0.7504], ["C", "2i", 0.3642, 0.2179, 0.2582], ["C", "2i", 0.4603, 0.5503, 0.2479], ["P", "2i", 0.2654, 0.224, 0.1193], ["O", "2i", 0.0741, 0.6851, 0.9912], ["O", "2i", 0.0812, 0.1887, 0.5816], ["O", "2i", 0.0964, 0.592, 0.6584], ["O", "2i", 0.162, 0.7339, 0.2928], ["O", "2i", 0.3678, 0.5895, 0.9381], ["O", "2i", 0.379, 0.591, 0.5155], ["O", "2i", 0.4198, 0.4022, 0.6981]], "relaxed_in": "r²SCAN+rVV10", "before_relaxation": {"source": "a measured one from the Crystallography Open Database", "space_group": "P-1", "cell": {"a": 9.94, "b": 10.231, "c": 11.207, "alpha": 105.6, "beta": 92, "gamma": 108.79}, "sites": [["Re", "2i", 0.1698, 0.2991, 0.3522], ["Re", "2i", 0.2477, 0.4648, 0.1593], ["H", "2i", 0.0015, 0.9061, 0.8853], ["H", "2i", 0.0455, 0.981, 0.2785], ["H", "2i", 0.2525, 0.0312, 0.4579], ["H", "2i", 0.2998, 0.2469, 0.8745], ["H", "2i", 0.3078, 0.9537, 0.0429], ["H", "2i", 0.3249, 0.0975, 0.6865], ["H", "2i", 0.3392, 0.809, 0.8608], ["H", "2i", 0.3486, 0.876, 0.6829], ["H", "2i", 0.3605, 0.9891, 0.3697], ["H", "2i", 0.4047, 0.1447, 0.4642], ["H", "2i", 0.4494, 0.2778, 0.284], ["C", "2i", 0.009, 0.3658, 0.3456], ["C", "2i", 0.0498, 0.3758, 0.0726], ["C", "2i", 0.093, 0.1214, 0.1623], ["C", "2i", 0.1178, 0.2483, 0.5007], ["C", "2i", 0.1189, 0.058, 0.2566], ["C", "2i", 0.207, 0.6376, 0.249], ["C", "2i", 0.2675, 0.1172, 0.3117], ["C", "2i", 0.2945, 0.4848, 0.4601], ["C", "2i", 0.2976, 0.1155, 0.9784], ["C", "2i", 0.3057, 0.1572, 0.8716], ["C", "2i", 0.3114, 0.9839, 0.9715], ["C", "2i", 0.3151, 0.5332, 0.0188], ["C", "2i", 0.323, 0.069, 0.7588], ["C", "2i", 0.3267, 0.0659, 0.4099], ["C", "2i", 0.3302, 0.8971, 0.8624], ["C", "2i", 0.3359, 0.9365, 0.7567], ["C", "2i", 0.3471, 0.2232, 0.2567], ["C", "2i", 0.4469, 0.5478, 0.2473], ["P", "2i", 0.2567, 0.226, 0.1186], ["O", "2i", 0.0622, 0.6729, 0.9809], ["O", "2i", 0.0854, 0.2086, 0.5895], ["O", "2i", 0.087, 0.5939, 0.6559], ["O", "2i", 0.181, 0.7361, 0.299], ["O", "2i", 0.3523, 0.5779, 0.9378], ["O", "2i", 0.3717, 0.5936, 0.5247], ["O", "2i", 0.4385, 0.4009, 0.7022]]}}, "measured": ["Measured at an unlisted temperature: a = 9.940 Å, b = 10.231 Å, c = 11.207 Å, α = 105.60°, β = 92.00° and γ = 108.79° (Inorganica Chimica Acta 404, 77, 2013; COD 1517711). The relaxed volume is 7.6% smaller. In the measured cell, the relaxed fractional coordinates put every atom but H within 0.24 Å of its measured place, and every H within 0.44 Å. A measured place of H is often rough, above all where it was found with X-rays, which hardly see H and put it too near the atom that it is bonded to. One C atom's nearest O in the measured crystal lies at 1.13 Å, and in the relaxed one those two lie 1.15 Å apart. Either the calculation or the measurement may be at fault, since published coordinates are often much less sure than the cell."], "notes_on_the_results": {"notes": ["DFT reaches this structure both by itself and after a learned potential has taken the relaxation's first steps. No distortion of lower symmetry was looked for, except any that an order of spins or orbitals brings, so the crystal may be unstable against one.", "Its volume ends 8% smaller than in the measured structure from which it began. The calculation leaves out thermal and zero-point expansion.", "The strongest bonds, judged by their lengths, form separate Re₂H₁₁C₁₈PO₇ groups, and the shortest contact between those is H–O at 2.32 Å. Between atoms other than H it is O–O at 2.95 Å.", "The formation energy is relative to hcp Re, H₂ molecules, graphite, black P (measured enthalpies usually start from red P or else from white P, which lies higher) and O₂ molecules.", "No moments survive from a start with parallel spins.", "The band gap is direct, at the zone-boundary point k = (0, 0.5, 0). The valence bands are as high at a point near k = (0.25, −0.5, 0.17), to within 0.01 eV. Here k is in the reciprocal axes of the conventional cell."]}, "run_times": {"relaxation_and_ground_state": ["The learned potential PET-MAD, first guess at the structure, which DFT may not use (78 atoms): 44 s on 4 vCPUs (AMD EPYC).", "r²SCAN+rVV10 single point, 3 runs (78 atoms): from 19 s (8 k-points) to 31 s (12 k-points, spin-polarised) on 16 vCPUs (Intel Xeon), summing to 76 s.", "r²SCAN+rVV10 relaxation, 4 runs (78 atoms): from 25 s (8 k-points, 2 steps) to 62 s (12 k-points, 15 steps) on 16 vCPUs (Intel Xeon), summing to 2.6 min.", "r²SCAN+rVV10 single point with band energies, 2 runs (78 atoms, 12 k-points): 24 s (bands at 15 k-points) and 32 s (bands at 38 k-points) on 16 vCPUs (Intel Xeon).", "r²SCAN+rVV10+SOC single point with band energies (78 atoms, 8 k-points, bands at 10 k-points): 69 s on 16 vCPUs (Intel Xeon).", "Together these used 98 vCPU-minutes."]}}